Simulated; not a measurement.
{"formula": "In2GeSe", "space_group": "I-42d", "property": "point defect", "of": {"defect": "In vacancy"}, "method": {"name": "r²SCAN+rVV10 supercell at one k-point, searched from several starting structures in PBEsol, corrected for its size, and set against HSE06's band edges", "program": "VASP 6.6.1, with our DFT code for the band edges and the permittivity, and pydefect 0.10.1 for the correction", "known_error": "This sort of defect wasn't checked systematically, but donors' levels deeper than 0.1 eV were 0.4 eV from measured ones on average, and anion vacancies' 0.6 eV; formation energies were 0.5 eV off for Schottky and Frenkel pairs, nearly all in halides, and a like calculation of neutral oxygen vacancies was 0.8 eV off."}, "notes": ["At a charge of −1 or above, the vacancy's holes can bond the anions around it in many ways. So further starting structures brought those anions together, or moved one towards the empty site. The most promising new structures, if any, were also relaxed in r²SCAN+rVV10, and count where it finds them clearly lower. A still lower one isn't ruled out."], "caution": "Some of these results are doubtful; see the notes after them.", "structure": {"cell": {"a": 6.122, "c": 12.458}, "sites": [["In", "8d", 0.2283, 0.25, 0.125], ["Ge", "4a", 0, 0, 0], ["Se", "4b", 0, 0, 0.5]], "relaxed_in": "r²SCAN+rVV10", "starting_structure": "a calculated one from the Alexandria database"}, "values": {"host_band_gap_eV": 0.49, "stable_charges": [1, -1], "further_charges_may_be_stable": true, "transition_levels": [{"charges": "+1/-1", "above_valence_band_eV": 0.37, "below_conduction_band_eV": 0.12}], "formation_energy_with_fermi_level_at_valence_band_top_eV": {"+1": 1.95, "-1": 2.68, "-2": 3.54, "-3": 4.51}, "formation_energy_with_fermi_level_in_mid_gap_eV": 2.19, "growth_for_these_energies": {"favours_the_defect": "most", "chemical_potentials_from_elements_at_0_K_eV": {"In": 0.0}, "in_equilibrium_with": ["the phases into which the crystal would decompose, in its place", "elemental In"]}}, "ground_state": {"method": "r²SCAN+rVV10", "program": "our DFT code", "energy_above_hull_meV_per_atom": 15, "magnetic_order": "none"}, "notes_on_the_results": {"notes": ["Charges from +1 to −3 were calculated, in a supercell of 48 atoms whose images lie 11.5 Å apart. There, at one mean-value k-point, away from Γ, VASP relaxed 25 defect structures with PBEsol, and then, with r²SCAN+rVV10, the best at each charge that the defect held. A relaxation stops, often at its first step in the second functional, once it is predicted to gain under 4 meV more in the first or 8 meV in the second, and that gain is counted. One that runs out of steps may have up to 50 meV left. The size correction (after Kumagai and Oba) uses a static permittivity of 15.5 to 17.1 by axis, from our DFT code's perturbation theory with r²SCAN. That functional gives this crystal a direct gap of only 0.24 eV, so the permittivity is a rough one, from a coarse k-mesh that avoids the points of high symmetry.", "Aligned by the mean electrostatic potential, HSE06's valence-band top lies 0.12 eV below r²SCAN+rVV10's, and its conduction-band bottom 0.15 eV above r²SCAN+rVV10's, whose gap is 0.21 eV with the supercell's settings. Unless it is said below, a deep level stays put while those edges move, so its depth changes by that edge's shift.", "The level (+1/−1) takes more than one electron at once (negative U), and there the charge 0 lies 0.12 eV higher by a hydrogen-like estimate.", "At a charge of −1, its 2 nearest Ge (at first 2.59 Å away) move about 0.65 Å inwards, and its 2 nearest Se (at first 2.74 Å away) move about 0.1 Å inwards, and two Ge have formed a bond of 2.73 Å. At a charge of +1, one Ge atom nearby moves 2.4 Å, into the empty site, and then has 1 Ge at 2.55 Å and 2 Se at 2.60 Å.", "These energies put the crystal 15 meV per atom above its competing phases of other formulas, which is within the functional's error, so it is taken as level with them, which narrows the chemical potentials' range or fixes them.", "With the Fermi level at the valence-band top, Ge on In's site and a distant vacancy of Ge together cost 0.5 eV less, so there this vacancy may turn into such a pair.", "At a charge of +1 it has in effect become Ge on In's site beside a vacancy of Ge. No barrier to that change was calculated, so a plain vacancy may persist, with other levels. Only the nearest neighbours are listed, so longer bonds may be left out.", "The remaining notes are on the crystal's structure and ground state.", "In r²SCAN+rVV10, a gap as narrow as this crystal's is often half the real one, or less."]}, "run_times": {"this_property": ["Our DFT code, r²SCAN single point, 2 runs (8 atoms): 6 s (36 k-points) and 12 s (200 k-points) on 4 vCPUs (AMD EPYC).", "Our DFT code, r²SCAN single point with band energies, 4 runs (8 atoms): from 7 s (75 k-points, bands at 4 k-points) to 19 s (5×5×5 k-mesh, bands at 70 k-points) on 4 vCPUs, summing to 47 s.", "Our DFT code, HSE06 single point with band energies, 2 runs (8 atoms, 75 k-points): 56 s (bands at 1 k-point) and 68 s (bands at 3 k-points) on 16 vCPUs (AMD EPYC).", "Our DFT code, r²SCAN DFPT permittivity and Born charges with their ground state (8 atoms, 32 k-points): 7.5 min on 4 vCPUs (Intel Xeon 6975P-C).", "Our DFT code, r²SCAN DFPT Γ-point phonons with their ground state (8 atoms, 32 k-points): 12 min on 4 vCPUs (Intel Xeon 6975P-C).", "pydefect, finite-size charge corrections, 29 runs: 2 to 3 s each on 4 vCPUs, summing to 68 s.", "Its runs, timed or not, include those on the perfect crystal, and any on an element, but not those behind its hull of competing phases."]}}